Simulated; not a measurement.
{"formula": "Ce4Si2O7Se3", "space_group": "I4_1/amd", "property": "magnetic ground state among collinear orders", "method": {"name": "r²SCAN", "program": "dft", "known_error": "On compounds of Ce, Yb and the actinides in our tests, it told rightly whether a magnet has a net moment or is an antiferromagnet in 29 of 41, and gave moments to 30 of 43 that have no magnetic order. Its competing phases and elements may have used any of our builds. Put on one zero, their energies agreed within 0.13 meV per atom in nine of ten, but about one magnetic run in fifty ended in another state."}, "notes": ["The moments are spins alone, and a site's is that within a sphere whose radius is about 0.4 of its atom's shortest bond.", "A label such as Ce1 counts that element's sites, in the structure's order.", "r²SCAN leaves the 4f electron of trivalent Ce at the Fermi level, which can make an insulator a metal. A partly filled 4f shell has several states in r²SCAN, and a calculation can end in one that is up to 0.1 eV per atom above the lowest.", "Beside the open 4f shell of trivalent Ce, Eu or Yb, the gap in r²SCAN usually opens at the 4f levels, and was 4 to 8 times too narrow in our tests on five oxides.", "The moment on Ce is the spin alone, without the orbital moment, which opposes the spin and is usually larger."], "caution": "Some of these results are doubtful; see the notes after them.", "values": {"magnetic_order": "antiferromagnetic", "kind_of_order_is_decided_in_this_method": false, "net_moment_μB_per_formula_unit": 0.0, "site_moments_μB": {"Ce1": [0.96, -0.96], "Ce2": [0.95, -0.95]}, "list_of_orders": [{"order": "the ground state's order (spins opposed in 1/4 of the Ce1–Ce2 pairs at 3.85 Å, 3/4 at 4.20 Å, none of the Ce2–Ce2 pairs at 4.88 Å, all at 5.85 Å, 3/4 of the Ce1–Ce2 pairs at 5.91 Å and all of the Ce1–Ce1 pairs at 5.94 Å)", "energy_meV_per_magnetic_atom": -1.0}, {"order": "spins opposed in 1/4 of the Ce1–Ce2 pairs at 3.85 Å, half at 4.20 Å, half of the Ce2–Ce2 pairs at 4.88 Å, half at 5.85 Å, 3/4 of the Ce1–Ce2 pairs at 5.91 Å and all of the Ce1–Ce1 pairs at 5.94 Å", "energy_meV_per_magnetic_atom": -1.0}, {"order": "spins opposed in 1/4 of the Ce1–Ce2 pairs at 3.85 Å, 3/4 at 4.20 Å, half of the Ce2–Ce2 pairs at 4.88 Å, all at 5.85 Å, 3/4 of the Ce1–Ce2 pairs at 5.91 Å and all of the Ce1–Ce1 pairs at 5.94 Å", "energy_meV_per_magnetic_atom": -0.9}, {"order": "parallel spins", "energy_meV_per_magnetic_atom": 0}]}, "structure": {"origin_choice": 2, "cell": {"a": 12.219, "c": 14.593}, "sites": [["Ce", "16g", 0.172, 0.422, 0.875], ["Ce", "16h", 0, 0.0105, 0.333], ["Si", "16h", 0, 0.1267, 0.0935], ["O", "8e", 0, 0.25, 0.1385], ["O", "16h", 0, 0.0264, 0.1694], ["O", "32i", 0.1163, 0.1101, 0.0408], ["Se", "4a", 0, 0.75, 0.125], ["Se", "4b", 0, 0.25, 0.375], ["Se", "16f", 0.3531, 0, 0]], "relaxed_in": "r²SCAN", "starting_structure": "a calculated one from the Materials Project"}, "ground_state": {"method": "r²SCAN", "program": "dft", "energy_above_hull_meV_per_atom": 0}, "notes_on_the_results": {"notes": ["By their coarse meshes of k-points, the list's energies can be several meV off.", "The magnetic order is undecided, since the lowest states are too close to rank with confidence. One of them has a net moment of 4.0 μB per formula unit, and the values are for another. Spins are opposed in 1/4 of the Ce1–Ce2 pairs at 3.85 Å and in half of the Ce1–Ce1 pairs at 4.12 Å. The pairs that Se bridges at over 140° are Ce–Se–Ce at 5.85 to 6.57 Å (142 to 180°), all opposed; and Ce–Se–Ce at 5.91 Å (155°), 3/4 opposed.", "This is the lowest state found from 83 collinear starts. The list's distances and energies, per Ce, are from rougher runs with fewer k-points, on the structure relaxed from parallel spins. With the full k-points, and relaxed only where that promised a gain, this state lies 1.0 meV per Ce below parallel spins. Relaxing this order promised next to no gain, so its structure is the one to which the parallel start relaxed. In the rougher runs, an opposed order at −0.8 meV per Ce has a gap in r²SCAN that is 0.06 eV wider than parallel spins'. The list leaves out further states, from −0.8 up."]}}